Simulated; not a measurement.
{"property": "core-level binding energies and their shifts (XPS)", "surface": "bare C54-TiSi₂(001)", "species": "Zr(NEtMe)4 (tetrakis(ethylmethylamido)zirconium), adsorbed whole. 2 of its N are each bonded to 1 Ti of the surface; its Zr is bonded to 2 Si of the surface; 1 of its C is bonded to 1 Ti of the surface.", "structure_from": "r²SCAN+rVV10 in our DFT code relaxed it, after a search with a learned potential. It's the lowest structure found in which the adsorbate stays whole, and its reactions, which may lead lower, weren't searched for. In that functional it lies at -3.49 eV from the clean slab and the free adsorbate.", "series": ["Core levels after adsorption of compounds of Zr on bare C54-TiSi₂(001), changing the ligands", "Core levels after adsorption of the compounds M(NEtMe)4 on bare C54-TiSi₂(001), changing the central atom M", "Core levels after adsorption of Zr(NEtMe)4 on bare silicides and aluminides, changing the compound"], "slab": "The slab was cut from the bulk crystal, with 4 atomic layers. The lowest 2 are held at the bulk's places. Here its cell has 32 Ti, 64 Si, Zr, 12 C, 4 N and 32 H in all, on 1.57 nm², which makes 0.64 of the added species per nm². This four-layer slab takes a slight (2×1) distortion, which is calculated and not a measured one. The clean face is metastable, as a rearranged form of a slab of 96 atoms lies about 1.1 eV lower in r²SCAN+rVV10.", "definition": "A binding energy is the energy that takes one electron out of that atom's core shell, with the other electrons relaxed and the nuclei held, as in the main line of an X-ray photoelectron spectrum (XPS). It counts from the Fermi level. For a shift from a gas, the clean face's work function is added. A shift is this line less the other, so that a positive one is a higher binding energy. Its initial-state part is the change in the depth of the shell's Kohn–Sham level without a hole, and its final-state part is the rest, which is negative where the hole is better screened. Satellites, multiplets and vibrations are left out.", "method": "Plane-wave PAW DFT in VASP 6.6.1, in r²SCAN, RPBE and PBEsol, all on that one structure, with a cutoff of 450 eV, real-space projectors, Gaussian smearing of 0.15 eV, a Γ-centred 3×3 mesh, and the Coulomb kernel cut off across the vacuum. The PAW files are Ti_sv, Si_GW, Zr_sv, C, N_GW and H. Each energy is the difference of two self-consistent total energies, with and without the hole (ΔSCF). The hole is spherical and has no spin, and the rest of the core is frozen. The runs have no spin. The electron goes to the Fermi level. Our own classical correction, for a charge and its mirror image with the calculated dipole, takes out the repulsion of the hole's periodic images. Charges are Bader's, from critic2, and count the hole's own. They're only a rough guide to a shift, since a hole makes its atom's basin swell, and the border between two atoms of one element moves easily. So a species' gain of Bader electrons overstates what the hole draws from the slab, most of all where its atom is bonded to the surface. A bond here is a distance within about 0.4 Å of the sum of two covalent radii.", "scale": "The calculation gives only differences, so each functional is made to match one measured line of each element, which no shift depends on: Zr 3d5/2 at 178.8 eV from the Fermi level in zirconium (as given by the X-Ray Data Booklet); N 1s at 405.52 eV in NH3 gas (as given by Jana and Herbert, 2023); C 1s at 290.84 eV in CH4 gas (as given by Wang and Chong, 2025); Ti 2p3/2 at 453.8 eV from the Fermi level in titanium (as given by the X-Ray Data Booklet); Si 2p3/2 at 107.1 eV in SiH4 gas (our estimate from the 107.3 eV that Ozaki et al., 2016 give for Si 2p, which we take for the doublet's centre).", "known_errors": "Our lab check was on faces of metals, clean and with atoms or small molecules. r²SCAN missed 19 measured shifts of the substrate's own top atoms by 0.07 eV on average, or 20% of their mean size (RPBE by 0.06 eV and PBEsol by 0.06 eV), and by 0.1 at most, and had the right sign in 15 of the 15 of 0.2 eV or more. It missed 34 binding energies by 0.20 eV on average, or 0.05% (RPBE by 0.26 eV and PBEsol by 0.27 eV), and by 0.7 at most. In a change of those from one species or surface to another it missed by 0.29 eV, or 23% of the changes' mean size. That met our own marks. It had no case like this one, with such a species on this sort of substrate, so these values' errors may be larger. A transition metal's own line in a compound is less sure: r²SCAN missed 6 measured shifts of Ti, Cr, Fe and Co between gases by 0.45 eV on average, or 18% (HSE06 by 0.30 eV). The scale of Zr and Ti is set in a metallic crystal, and carries over to other materials less well. On such scales r²SCAN's binding energies of gases were off from measurements by -0.1 to +0.1 eV for Sn, -1.2 to -0.3 eV for Ti, -1.1 to -0.3 eV for Cr, +0.3 to +0.4 eV for Fe and +0.2 to +0.9 eV for Co (at most 0.3%), and no other element was tested. A distance between such a line and another element's has that error too, and shifts between like compounds should be surer. On the molecules by which we chose the PAW files, r²SCAN's shifts differed on average from those of all-electron PySCF, whose whole core relaxes, by 0.05 eV for Zr (2%; 4 molecules; 0.05 eV in the final-state part alone), 0.04 eV for N (1%; 8 molecules; 0.02 eV in the final-state part alone), 0.05 eV for C (1%; 10 molecules; 0.03 eV in the final-state part alone), 0.09 eV for Ti (3%; 3 molecules; 0.10 eV in the final-state part alone) and 0.18 eV for Si (7%; 6 molecules; 0.11 eV in the final-state part alone). In tests on Al, Cu or Ru, a line moved by 0.02 eV on average and 0.07 at most with the holes twice as far apart, at the same coverage (6 holes, in PBEsol); by 0.01 eV on average and 0.02 at most with a finer k-mesh (6 holes, in PBEsol); by 0.04 eV on average and 0.14 at most with a cutoff of 600 eV and exact projectors (6 holes, in r²SCAN). At the top of a tall species the holes' distance moved one by 0.11 eV. No thicker slab of a metal was tested. No shift of a surface species from a free molecule was checked against measurements, and such a one also has the error of the face's vacuum level. The lines are for this coverage, and include the field of the species in the other cells. In three PBEsol tests outside metals, a quarter of the coverage moved a line by 0.14 to 0.37 eV, or 14 to 27% of the species' change to the vacuum level. A line also depends on its structure: bonds 0.02 Å shorter moved one molecule's Hf 4f by 0.22 eV.", "substrate": {"about": "Its own lines are of a hole in a supercell of 108 atoms of the bulk crystal, at the slab's calculated lattice. The scales' crystals have lattices of their own, so even a pure metal's line can differ a little from the one that sets its scale.", "binding_energy_eV": {"Ti 2p3/2": {"r²SCAN": 453.35, "RPBE": 453.39, "PBEsol": 453.36}, "Si 2p3/2": {"r²SCAN": 98.97, "RPBE": 99.08, "PBEsol": 99.16}}, "clean_face's_work_function_eV": {"r²SCAN": 3.76, "RPBE": 3.66, "PBEsol": 3.84}, "work_function_with_the_species_in_r²SCAN_eV": 3.28}, "lines": [{"line": "Zr 3d5/2", "atom": "Zr1", "which_is": "Zr in Zr(NEtMe)4, bonded to 4 N, and to 2 Si of the surface", "atoms_like_it_with_itself": 1, "bond_lengths_ang": {"N": [2.06, 2.09, 2.4, 2.44], "surface Si": [2.85, 2.95]}, "height_over_the_clean_face's_outermost_heavy_atom_ang": 2.5, "binding_energy_eV": {"r²SCAN": 180.1, "RPBE": 179.96, "PBEsol": 179.86}, "shifts": [{"from": "free Zr(NEtMe)4's Zr bonded to 4 N", "eV": {"r²SCAN": -1.29, "RPBE": -1.33, "PBEsol": -1.16}, "initial-state_part_in_r²SCAN_eV": 1.19, "final-state_part_in_r²SCAN_eV": -2.48}], "in_r²SCAN": {"bader_charge_without_and_with_the_hole_e": [2.17, 1.83], "species'_gain_of_bader_electrons_with_the_hole": 1.05, "correction_for_the_hole's_images_already_included_eV": 0.0}}, {"line": "N 1s", "atom": "N2", "which_is": "N in Zr(NEtMe)4, bonded to 2 C and Zr, and to Ti of the surface", "atoms_like_it_with_itself": 2, "bond_lengths_ang": {"C": [1.47, 1.49], "Zr": [2.44], "surface Ti": [2.1]}, "height_over_the_clean_face's_outermost_heavy_atom_ang": 2.3, "binding_energy_eV": {"r²SCAN": 397.95, "RPBE": 397.95, "PBEsol": 398.11}, "shifts": [{"from": "free Zr(NEtMe)4's N bonded to 2 C and Zr", "eV": {"r²SCAN": -0.93, "RPBE": -0.98, "PBEsol": -0.87}, "initial-state_part_in_r²SCAN_eV": 1.0, "final-state_part_in_r²SCAN_eV": -1.93}], "in_r²SCAN": {"bader_charge_without_and_with_the_hole_e": [-1.29, -1.22], "species'_gain_of_bader_electrons_with_the_hole": 0.55, "correction_for_the_hole's_images_already_included_eV": -0.01}}, {"line": "C 1s", "atom": "C3", "which_is": "C in Zr(NEtMe)4, bonded to 3 H and C, and to Ti of the surface", "atoms_like_it_with_itself": 1, "bond_lengths_ang": {"H": [1.09, 1.1, 1.11], "C": [1.53], "surface Ti": [2.73]}, "height_over_the_clean_face's_outermost_heavy_atom_ang": 2.7, "binding_energy_eV": {"r²SCAN": 285.16, "RPBE": 285.12, "PBEsol": 285.11}, "shifts": [{"from": "free Zr(NEtMe)4's C bonded to 3 H and C", "eV": {"r²SCAN": -1.15, "RPBE": -1.25, "PBEsol": -1.12}, "initial-state_part_in_r²SCAN_eV": 1.2, "final-state_part_in_r²SCAN_eV": -2.35}], "in_r²SCAN": {"bader_charge_without_and_with_the_hole_e": [-0.08, -1.13], "species'_gain_of_bader_electrons_with_the_hole": 0.47, "correction_for_the_hole's_images_already_included_eV": -0.01}}, {"line": "N 1s", "atom": "N4", "which_is": "N in Zr(NEtMe)4, bonded to 2 C and Zr", "atoms_like_it_with_itself": 2, "bond_lengths_ang": {"C": [1.45, 1.46], "Zr": [2.09]}, "height_over_the_clean_face's_outermost_heavy_atom_ang": 3.7, "binding_energy_eV": {"r²SCAN": 397.98, "RPBE": 397.96, "PBEsol": 398.13}, "shifts": [{"from": "free Zr(NEtMe)4's N bonded to 2 C and Zr", "eV": {"r²SCAN": -0.92, "RPBE": -0.98, "PBEsol": -0.86}, "initial-state_part_in_r²SCAN_eV": 0.79, "final-state_part_in_r²SCAN_eV": -1.71}], "in_r²SCAN": {"bader_charge_without_and_with_the_hole_e": [-1.27, -1.2], "species'_gain_of_bader_electrons_with_the_hole": 0.6, "correction_for_the_hole's_images_already_included_eV": -0.04}}, {"line": "C 1s", "atom": "C5", "which_is": "C in Zr(NEtMe)4, bonded to 2 H, N and C", "atoms_like_it_with_itself": 4, "bond_lengths_ang": {"H": [1.09, 1.1], "N": [1.49], "C": [1.53]}, "height_over_the_clean_face's_outermost_heavy_atom_ang": 2.9, "binding_energy_eV": {"r²SCAN": 285.51, "RPBE": 285.47, "PBEsol": 285.48}, "shifts": [{"from": "free Zr(NEtMe)4's C bonded to 2 H, N and C", "eV": {"r²SCAN": -1.5, "RPBE": -1.56, "PBEsol": -1.47}, "initial-state_part_in_r²SCAN_eV": 0.46, "final-state_part_in_r²SCAN_eV": -1.96}], "in_r²SCAN": {"bader_charge_without_and_with_the_hole_e": [0.37, -0.73], "species'_gain_of_bader_electrons_with_the_hole": 0.47, "range_of_the_like_atoms'_initial-state_shifts_from_this_one_eV": [-0.12, 0.51], "correction_for_the_hole's_images_already_included_eV": -0.03}}, {"line": "C 1s", "atom": "C6", "which_is": "C in Zr(NEtMe)4, bonded to 3 H and N", "atoms_like_it_with_itself": 2, "bond_lengths_ang": {"H": [1.09, 1.09, 1.1], "N": [1.47]}, "height_over_the_clean_face's_outermost_heavy_atom_ang": 2.9, "binding_energy_eV": {"r²SCAN": 285.24, "RPBE": 285.2, "PBEsol": 285.18}, "shifts": [{"from": "free Zr(NEtMe)4's C bonded to 3 H and N (the mean of 4 such atoms, at 290.77 eV in r²SCAN, which lie from 290.72 to 290.89)", "eV": {"r²SCAN": -1.77, "RPBE": -1.82, "PBEsol": -1.72}, "initial-state_part_in_r²SCAN_eV": 0.1, "final-state_part_in_r²SCAN_eV": -1.87}], "in_r²SCAN": {"bader_charge_without_and_with_the_hole_e": [0.34, -0.8], "species'_gain_of_bader_electrons_with_the_hole": 0.47, "correction_for_the_hole's_images_already_included_eV": -0.02}}, {"line": "C 1s", "atom": "C7", "which_is": "C in Zr(NEtMe)4, bonded to 3 H and N", "atoms_like_it_with_itself": 2, "bond_lengths_ang": {"H": [1.09, 1.1, 1.1], "N": [1.45]}, "height_over_the_clean_face's_outermost_heavy_atom_ang": 5.1, "doubt": "With a hole in every cell the work function is under 2 eV, so the species probably draws too many electrons. In one such test, putting the holes twice as far apart cut those by 30%, and the line by 0.11 eV. The hole draws much of an electron from the slab, although it lies over 4 Å above the surface. That state may be weak in a spectrum, whose main line would then lie higher.", "binding_energy_eV": {"r²SCAN": 286.24, "RPBE": 286.23, "PBEsol": 286.2}, "shifts": [{"from": "free Zr(NEtMe)4's C bonded to 3 H and N (the mean of 4 such atoms, at 290.77 eV in r²SCAN, which lie from 290.72 to 290.89)", "eV": {"r²SCAN": -0.77, "RPBE": -0.8, "PBEsol": -0.7}, "initial-state_part_in_r²SCAN_eV": 0.56, "final-state_part_in_r²SCAN_eV": -1.33}], "in_r²SCAN": {"bader_charge_without_and_with_the_hole_e": [0.39, -0.74], "species'_gain_of_bader_electrons_with_the_hole": 0.54, "range_of_the_like_atoms'_initial-state_shifts_from_this_one_eV": [0.0, 0.22], "correction_for_the_hole's_images_already_included_eV": -0.13}}, {"line": "C 1s", "atom": "C8", "which_is": "C in Zr(NEtMe)4, bonded to 3 H and C", "atoms_like_it_with_itself": 3, "bond_lengths_ang": {"H": [1.09, 1.09, 1.09], "C": [1.53]}, "height_over_the_clean_face's_outermost_heavy_atom_ang": 4.4, "doubt": "With a hole in every cell the work function is under 2 eV, so the species probably draws too many electrons. In one such test, putting the holes twice as far apart cut those by 30%, and the line by 0.11 eV. The hole draws much of an electron from the slab, although it lies over 4 Å above the surface. That state may be weak in a spectrum, whose main line would then lie higher.", "binding_energy_eV": {"r²SCAN": 285.39, "RPBE": 285.4, "PBEsol": 285.36}, "shifts": [{"from": "free Zr(NEtMe)4's C bonded to 3 H and C", "eV": {"r²SCAN": -0.94, "RPBE": -0.99, "PBEsol": -0.89}, "initial-state_part_in_r²SCAN_eV": 0.53, "final-state_part_in_r²SCAN_eV": -1.47}], "in_r²SCAN": {"bader_charge_without_and_with_the_hole_e": [0.02, -1.1], "species'_gain_of_bader_electrons_with_the_hole": 0.47, "range_of_the_like_atoms'_initial-state_shifts_from_this_one_eV": [-0.15, 0.23], "correction_for_the_hole's_images_already_included_eV": -0.1}}, {"line": "Ti 2p3/2", "atom": "Ti9", "which_is": "surface Ti bonded to 7 Si, and to C of the species", "atoms_like_it_with_itself": 1, "bond_lengths_ang": {"Si": "2.54 to 2.92", "species C": [2.73]}, "height_over_the_clean_face's_outermost_heavy_atom_ang": 0.0, "binding_energy_eV": {"r²SCAN": 453.77, "RPBE": 453.78, "PBEsol": 453.76}, "shifts": [{"from": "the substrate's own line", "eV": {"r²SCAN": 0.42, "RPBE": 0.39, "PBEsol": 0.4}, "initial-state_part_in_r²SCAN_eV": 0.83, "final-state_part_in_r²SCAN_eV": -0.41}], "in_r²SCAN": {"bader_charge_without_and_with_the_hole_e": [1.22, 0.81], "correction_for_the_hole's_images_already_included_eV": 0.0}}, {"line": "Si 2p3/2", "atom": "Si10", "which_is": "surface Si bonded to Si and 4 Ti, and to Zr of the species", "atoms_like_it_with_itself": 2, "bond_lengths_ang": {"Si": [2.5], "Ti": [2.54, 2.69, 2.71, 2.92], "species Zr": [2.85]}, "height_over_the_clean_face's_outermost_heavy_atom_ang": 0.0, "binding_energy_eV": {"r²SCAN": 98.74, "RPBE": 98.86, "PBEsol": 98.99}, "shifts": [{"from": "the substrate's own line", "eV": {"r²SCAN": -0.24, "RPBE": -0.22, "PBEsol": -0.17}, "initial-state_part_in_r²SCAN_eV": -0.15, "final-state_part_in_r²SCAN_eV": -0.09}], "in_r²SCAN": {"bader_charge_without_and_with_the_hole_e": [-0.79, -1.22], "range_of_the_like_atoms'_initial-state_shifts_from_this_one_eV": [0.0, 0.07], "correction_for_the_hole's_images_already_included_eV": 0.0}}, {"line": "Ti 2p3/2", "atom": "Ti11", "which_is": "surface Ti bonded to 7 Si, and to N of the species", "atoms_like_it_with_itself": 2, "bond_lengths_ang": {"Si": "2.59 to 2.83", "species N": [2.16]}, "height_over_the_clean_face's_outermost_heavy_atom_ang": 0.2, "binding_energy_eV": {"r²SCAN": 454.08, "RPBE": 454.06, "PBEsol": 454.03}, "shifts": [{"from": "the substrate's own line", "eV": {"r²SCAN": 0.72, "RPBE": 0.67, "PBEsol": 0.67}, "initial-state_part_in_r²SCAN_eV": 0.97, "final-state_part_in_r²SCAN_eV": -0.25}], "in_r²SCAN": {"bader_charge_without_and_with_the_hole_e": [1.38, 0.98], "range_of_the_like_atoms'_initial-state_shifts_from_this_one_eV": [0.0, 0.09], "correction_for_the_hole's_images_already_included_eV": 0.0}}], "agreement_of_the_functionals": {"shifts_whose_sign_they_agree_on": 11, "shifts_whose_sign_they_disagree_on": 0, "their_mean_span": "0.10 eV, or 10% of the shifts' mean size"}, "clean_face's_top_atoms'_binding_energies_in_r²SCAN_eV": ["Si bonded to 2 Si and 4 Ti, 0.1 Å deep: 99.04", "Ti bonded to 8 Si, 0.1 Å deep: 453.74", "Ti bonded to 10 Si, 2.2 Å deep: 453.35", "Ti bonded to 10 Si, 2.1 Å deep: 453.68", "Si bonded to 2 Si and 5 Ti, 2.2 Å deep: 99.11"], "structure": {"about": "In Å, with z along the outward normal. The atoms with lines are numbered, and the rest of the species and the slab's nearest atoms follow.", "cell_ang": [[12.547, 0.0, 0.0], [-1.763, 12.492, 0.0], [0.0, 0.0, 24.0]], "atoms": ["Zr1 0.00 0.00 0.00", "N2 2.17 1.09 -0.24", "C3 1.19 -3.86 0.15", "N4 0.81 -1.57 1.12", "C5 -2.43 -2.22 0.35", "C6 2.16 2.42 0.39", "C7 0.68 -1.90 2.53", "C8 -2.65 -2.32 1.86", "Ti9 1.10 -3.97 -2.58", "Si10 0.40 -1.14 -2.58", "Ti11 -2.25 -0.71 -2.36", "C -0.21 1.82 3.40", "C -1.14 1.32 2.30", "N -0.74 1.67 0.95", "C -1.09 3.03 0.61", "H 0.79 1.38 3.29", "H -0.10 2.90 3.36", "H -0.59 1.55 4.38", "H -2.17 1.67 2.49", "H -1.20 0.22 2.37", "H -0.60 3.31 -0.34", "H -2.17 3.17 0.51", "H -0.72 3.76 1.34", "C 1.76 -2.48 0.49", "H 0.30 -3.74 -0.50", "H 0.84 -4.42 1.01", "H 1.96 -4.49 -0.33", "H 2.65 -2.61 1.13", "H 2.13 -2.04 -0.44", "H 0.17 -2.86 2.69", "H 0.11 -1.14 3.07", "H 1.66 -1.97 3.01", "N -2.23 -0.86 -0.20", "C -3.33 -0.01 0.29", "H -3.64 -1.98 2.15", "H -1.91 -1.75 2.43", "H -2.56 -3.37 2.16", "H -1.56 -2.82 0.08", "H -3.30 -2.70 -0.13", "H -3.35 0.01 1.39", "H -4.31 -0.37 -0.05", "H -3.21 1.02 -0.06", "C 3.51 0.30 1.78", "C 3.38 0.39 0.27", "H 4.32 -0.38 2.03", "H 2.59 -0.08 2.23", "H 3.74 1.27 2.24", "H 3.41 -0.61 -0.15", "H 4.27 0.91 -0.13", "H 3.14 2.91 0.26", "H 1.94 2.36 1.46", "H 1.41 3.07 -0.06", "Ti 2.07 0.97 -2.33", "Ti 0.47 -8.58 -2.59", "Si 0.84 -2.48 -4.64", "Ti -0.06 0.09 -4.75", "Si 1.77 -5.17 -4.72", "Si -1.46 -3.15 -2.71", "Si -0.56 1.30 -2.59", "Si -3.97 -2.93 -2.67", "Si -0.39 -6.15 -2.64", "Si 1.37 3.54 -2.66", "Si -2.78 0.57 -4.63", "Si -1.84 -1.94 -4.73", "Si -3.18 1.89 -2.61", "Si 2.17 -6.48 -2.64", "Si 3.79 -4.44 -2.61", "Si 3.92 -0.78 -2.90", "Ti -0.92 -4.64 -4.71", "Si 3.97 3.11 -2.62", "Si 2.54 -0.37 -4.75", "Si -6.18 0.04 -2.70", "Ti 3.53 -3.00 -4.66", "Ti -4.56 -1.46 -4.66", "Si 5.35 -4.67 -0.89"]}, "run_times": ["the ground state of a slab in VASP, in PBEsol and then RPBE and then r²SCAN (145 atoms): 7,025 s on 16 vCPUs (AMD EPYC).", "a core hole of a slab in VASP, in PBEsol and then RPBE and then r²SCAN, 11 runs (145 atoms): 2,964 to 5,139 s each on 16 vCPUs (AMD EPYC, Intel Xeon)."]}